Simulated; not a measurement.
{"formula": "Tl2PbRh2O6", "space_group": "C2/m", "property": "orbital make-up of the electronic states", "method": {"name": "r²SCAN, with Löwdin's projections of the states", "program": "our DFT code", "known_error": "In our tests on 61 crystals, our DFT code and VASP agreed within 0.05 eV on a centre and 1 point on a share nine times in ten, but another choice of orbitals often changes a share by 10 to 60% of itself, and typically moves a centre by 0.1 eV, or by 0.3 for an early metal's d and 0.7 for a metal's p."}, "notes": ["Our DFT code projects the states on free atoms' orbitals, made orthogonal by Löwdin's method, and our own script averages over energy, so counts and shares are approximate.", "A shell's centre is the mean energy of the middle 80% of its filled states, over all its element's atoms, and its marks are the means around their 10% and 90% points. Its count includes its share of the bonds, so a formally empty shell has one too.", "What a shell has below the lowest energy that is counted, as in the 2s bands of N, O and F, is left out, so its count can be short.", "Energies are from the valence-band top, and states are counted down to −12 eV, or −17 for Tl 6s and Pb 6s. A shell may have gaps between its marks, so its centre is a mean and needn't be a level. Weight in a distant band can pull a mark far out, and the centre too.", "The shares of the highest filled and the lowest empty state are means over any states that are degenerate with them. Those within 0.3 eV can differ, since a flatter band nearby can outweigh that state.", "The rest of the states lies in shells that aren't named, such as most elements' outer s, or in no orbital, as between the atoms. Most metals' empty p shells aren't projected on, so their neighbours' counts and shares take in part of that weight.", "These states are calculated without spin–orbit coupling, which would split Pb 6p and Tl 6p."], "caution": "The crystal's structure or ground state is in some doubt; see the notes after the results.", "values": {"filled_shells": {"Tl 6s": {"electrons_per_atom": 1.7, "centre_eV": -4.68, "lower_mark_eV": -7.2, "upper_mark_eV": -1.7}, "Tl 6p": {"electrons_per_atom": 0.7, "centre_eV": -4.53, "lower_mark_eV": -7.2, "upper_mark_eV": -1.5}, "Pb 6s": {"electrons_per_atom": 1.2, "centre_eV": -6.95, "lower_mark_eV": -8.6, "upper_mark_eV": -1.3}, "Pb 6p": {"electrons_per_atom": 0.9, "centre_eV": -4.97, "lower_mark_eV": -6.6, "upper_mark_eV": -1.9}, "Rh 4d": {"electrons_per_atom": 7.3, "centre_eV": -2.25, "lower_mark_eV": -5.8, "upper_mark_eV": -0.3}, "O 2p": {"electrons_per_atom": 4.8, "centre_eV": -3.83, "lower_mark_eV": -6.2, "upper_mark_eV": -1.3}}, "shares_within_0.3_eV_of_the_valence_band_top_percent": {"Rh 4d": 61, "O 2p": 32, "Tl 6s": 2, "Pb 6p": 1, "Tl 6p": 1, "the rest": 3}, "shares_within_0.3_eV_of_the_conduction_band_bottom_percent": {"Tl 6p": 47, "Rh 4d": 26, "O 2p": 12, "Pb 6p": 3, "Pb 6s": 1, "Tl 6s": 1, "the rest": 11}, "shares_of_the_highest_filled_state_percent": {"Rh 4d": 57, "O 2p": 34, "Tl 6s": 3, "Pb 6p": 2, "the rest": 4}, "shares_of_the_lowest_empty_state_percent": {"Tl 6p": 48, "Rh 4d": 28, "O 2p": 8, "Pb 6p": 4, "the rest": 12}}, "structure": {"cell": {"a": 5.555, "b": 9.674, "c": 6.638, "beta": 107.3}, "sites": [["Tl", "4g", 0, 0.169, 0], ["Pb", "2c", 0, 0, 0.5], ["Rh", "4h", 0, 0.3341, 0.5], ["O", "4i", 0.3012, 0, 0.3391], ["O", "8j", 0.2353, 0.1792, 0.6622]], "relaxed_in": "r²SCAN", "starting_structure": "a calculated one from the Alexandria database"}, "ground_state": {"method": "r²SCAN", "program": "our DFT code", "energy_above_hull_meV_per_atom": 53, "magnetic_order": "none"}, "notes_on_the_results": {"notes": ["The remaining notes are on the crystal's structure and ground state.", "In our tests on compounds of Rh, Ir, Pd, Pt or Au with oxygen or a halogen, so narrow a gap in r²SCAN was typically 45 to 65% narrower than HSE06's, which may itself be too wide."]}, "run_times": {"this_property": ["Our DFT code, r²SCAN single point with density of states (11 atoms, 245 k-points, 1,296-point k-mesh for the density of states): 24 s on 16 vCPUs (Intel Xeon)."]}}